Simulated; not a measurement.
{"formula": "AlOF", "space_group": "Pmmn", "property": "Bader charges", "method": {"name": "r²SCAN+rVV10, with Bader's analysis of the density", "program": "our DFT code", "known_error": "In our tests on over 100 crystals, our DFT code's and VASP's mean charges of an element differed by 0.01 e in the median, and by about 0.3 e at most, in perchlorates, where our DFT code's match a calculation with all the electrons."}, "notes": ["A Bader charge is not an oxidation state: in a salt it's usually smaller, and in an alloy it also counts how the atoms share the space.", "Our own script averages the atoms' charges, and gives any maximum of the density on a bond between two like atoms of a non-metal or metalloid to those atoms.", "The remaining notes are on the crystal's structure and ground state.", "The gap in r²SCAN+rVV10 is typically 20 to 30% too narrow, by our tests."], "caution": "The crystal's structure or ground state is in some doubt; see the notes after the results.", "values": {"mean_charges_e": {"Al": 2.61, "O": -1.71, "F": -0.9}, "mean_basin_volumes_Å3": {"Al": 3.1, "O": 12.4, "F": 13.6}}, "structure": {"origin_choice": 2, "cell": {"a": 2.84, "b": 3.638, "c": 5.653}, "sites": [["Al", "2a", 0.25, 0.25, 0.1479], ["O", "2b", 0.25, 0.75, 0.0878], ["F", "2b", 0.25, 0.75, 0.6483]], "relaxed_in": "r²SCAN+rVV10", "starting_structure": "a calculated one from the Alexandria database"}, "ground_state": {"method": "r²SCAN+rVV10", "program": "our DFT code", "energy_above_hull_meV_per_atom": 73, "magnetic_order": "none"}, "notes_on_the_results": {"notes": ["The remaining notes are on the crystal's structure and ground state.", "Another structure of this formula, one from the Materials Project in space group Pnma, lies 30 meV per atom below the crystal."]}, "run_times": {"this_property": ["Our DFT code, r²SCAN+rVV10 single point with Bader charges (6 atoms, 630 k-points): 10 s on 4 vCPUs (Intel Xeon)."]}}